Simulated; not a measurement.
{"film": "amorphous In–Ga oxide (In:Ga = 1:1)", "defect": "one added H", "series": "Added H atoms in amorphous In–Ga oxide (In:Ga = 1:1), from site to site", "method": "Plane-wave PAW DFT in our DFT code, at the one k-point (¼, ¼, ¼) and at the film's own fixed lattice. r²SCAN found the structures, with the middle of a smooth cutoff at 330 eV in the searches and then at 540 eV. HSE06, DD-PBE0 and HISS are single points at those structures, at 510 eV. DD-PBE0 has 1/ε∞ = 0.275 of exact exchange, by the film's calculated ε∞, and HISS is a double range-separated hybrid. An even number of electrons was relaxed without spin, and then tested for a lower magnetic state in r²SCAN, but in the hybrids only at saddles with a narrow gap. \"HSE06, relaxed\" is no single point, but has each structure converged again in HSE06. At each charge DFT relaxed starting structures about the site, and for a full shell that stayed there a learned potential proposed more. The lowest form at the site was taken, which needn't be the lowest in the cell. Where hops were searched, it then settled, step by step, into any lower minimum that it reaches with its electrons kept, either over less than 0.2 eV or, if that minimum is no hop away, by a way no higher than its lowest hop. Values are for the settled form unless they say otherwise. H was searched throughout one sphere, of radius 3.5 Å about an O, so its forms lie at different places. At +1 it's a hydroxyl. At −1 it was searched as H⁻ on metal, and separately as a hydroxyl beside two electrons that metals trap within 4.2 Å of the H, and a level takes the lower of those in each method unless it says otherwise. That second search mostly began by drawing two metals together as the O between them made way. It had no learned potential, hops or settling, so how fast its form arises is unknown, and charge 0 wasn't started from it. A hop moves an O or H by over 1.5 Å to another site, or changes what an H is bonded to. It keeps any trapped electrons at every minimum and saddle on its way, and in r²SCAN has a barrier back of at least 0.15 eV. Its barrier is r²SCAN's highest saddle over the start, with no zero-point energy or correction for images. Where it has several, those within 0.1 eV of that one were tested too, and some lower ones, as where its prefactor is large. Its rate adds the waiting time over any of them that lengthens the wait by a quarter or more in some method. An untested one may still be the slowest. A rate is along that one way, and counts no time in any minimum but the start. A hop's end may fall further. A single hop may be undone, so these aren't the activation energies of diffusion. Climbing-image nudged elastic bands (NEBs) ran towards the likeliest neighbouring minima. A saddle was sought at each hump, and any that converged was relaxed down both sides, until saddles, or NEBs with no hump, joined the two ends, or a few rounds had run. The lowest hops found are given, with each sort of end in turn. Rates are from harmonic transition-state theory with quantum modes and no thermal expansion, times Skodje and Truhlar's tunnelling factor for a parabolic barrier. A prefactor is one saddle's rate divided by exp(−barrier/kT), so it includes the zero-point energy, which the barrier leaves out. Every method's rate has r²SCAN's prefactor, in which any other mode within 15 cm⁻¹ of zero counts as 15. The modes are the whole cell's, at the lower cutoff. Structures and charges are r²SCAN's. In, Ga and Zn count as bonded to O within 2.65, 2.35 and 2.5 Å, and to H within 2.45, 2.2 and 2.25. A bond to O is broken or made if it passes that by 0.15 Å on both sides. Coordinates are in Å from the O, the vacant site, the H or the middle of two H.", "film's_making": "The film is modelled by 8 cubic, periodic and stoichiometric cells of 180 atoms, with no surface and no hydrogen of their own. A learned potential cooled each from a melt, at 10 K/ps from 1,900 to 700 K, at no pressure. r²SCAN relaxed the cells to zero pressure, though a cube keeps a shear stress of about 1 GPa, and aged them: it put a vacancy (neutral, and +2) or a proton at each O, or a hydride beside each metal atom, relaxed, undid that and relaxed again, and kept any form that was over 0.04 eV lower with no O–O or metal–metal bond. A wider search can still find lower ones. A sputtered or ALD film isn't made so, and its structure may differ.", "known_errors": "At 34 sites r²SCAN's search was repeated with twice the effort and another seed. Of their 50 lowest barriers, 37 stayed within 0.05 eV. The rest moved by a median of 24%, and three several-fold, mostly as the defect began in another form. At the full cutoff and with opposite finite differences, 12 hops' r²SCAN prefactors moved by 0.08 of a decade (root mean square; 20%), but the harmonic approximation itself wasn't tested. Converged again in cells eight times as large, in r²SCAN at the lower cutoff, 61 barriers moved by 0.10 eV (root mean square; 12% of their mean), and most where the defect rearranges the film widely. Nine more had saddles whose filled level lay over r²SCAN's conduction edge or within 0.3 eV of it, and at least four of those ionised. Even with their electrons kept at the defect, the nine fell by 25% on average (17% in HSE06 at those structures), and two by over 75%. At the same structures, 31 r²SCAN barriers differed in VASP by 0.05 eV (root mean square; 6%). Against the RPA at the same structures, 36 barriers of defects with H were on average 12% lower in r²SCAN, and 7 to 8% in HSE06 and DD-PBE0, while HISS's scattered by 12%. For 24 of bare vacancies, the root mean square difference was 5% in HSE06 and DD-PBE0, 10% in r²SCAN and 14% in HISS. ", "lab_check": "We found no measurement of single hops in a film, or of H⁻'s, so only H⁺'s long-range diffusion was tested. For H⁺ in crystalline In₂O₃, HSE06's diffusivity at 450 °C was 6 times the measured one, within our bar of 30 times, but its activation energy was 44% (0.21 eV) too high, which misses our bar of 25%. In amorphous InGaZnO₄, HSE06's diffusivity (a geometric mean of eight cells) was off from four measured ones by a factor of 12 (from the logarithms' root mean square), within the bar of 30, being about 12 times too low at 100 °C and 19 times too high at 400. Its activation energy was 54% (0.44 eV) over the slope through those four, which misses the bar of 25%, and the other methods' were 46 to 68% over. The search was widened after the first comparison, in which HSE06 had a factor of 14 and 61%. The four are from one study, by way of a later paper's figure, of films rich in H whose ratio we took to be 1:1:1, and don't lie on one line: deuterium's slope up to 200 °C is 0.89 eV, and H's from 300 °C is 1.29. In crystalline ZnO, where we set no bar as measured slopes disagree, HSE06's diffusivity at 300 °C was about 85 times two measured ones, which traps may lower. Models of films' anneals and transistors' drift that were built on like calculations have missed their tests against measurements.", "cell": {"atoms": "In36 Ga36 O108", "side_Å": 13.31, "film's_density_g/cm³": 6.02}, "site": "cell 4, site 131, an O that was chosen at random, apart from its cell's others", "charges": [{"charge": "+1", "start": {"hydrogen_is": "a hydroxyl", "hydrogen": [{"nearest_O_Å": 0.98, "next_O_Å": 1.89, "between_those_O_Å": 2.86, "nearest_O's_metals": "In at 2.26 Å (6 O), In at 2.28 Å (5 O), In at 2.33 Å (6 O)", "Bader_charge_e": 0.6}]}, "search": "15 relaxations at neighbouring places, 35 NEBs and 48 saddles", "hops": [{"hop": "the proton moves to another O", "saddles_on_the_way": 3, "H_moves_Å": [3.61], "film's_change": {"furthest_move": "In by 0.84 Å", "move_over_0.5_Å": "1 In", "bonds_broken": "1 In–O", "bonds_made": "4 In–O"}, "saddle": {"its_unstable_mode_moves_most": "H", "hydrogen": [{"nearest_O_Å": 1.217, "next_O_Å": 1.23, "between_those_O_Å": 2.39, "nearest_O's_metals": "Ga at 1.85 Å (4 O), In at 2.25 Å (6 O), In at 2.27 Å (6 O)", "Bader_charge_e": 0.6}], "atoms_within_3.5_Å_of_the_moving_H_xyz": "H 0.00 0.00 0.00; O 0.21 -0.70 0.97; O 0.28 0.87 -0.82; In 2.15 0.06 0.16; Ga -0.76 0.21 2.26; O -1.01 -1.77 -1.61; In -1.01 0.16 -2.43; In -0.84 2.50 -0.06; O -0.17 1.97 2.03; O -2.46 1.00 -1.13; O 2.12 -1.66 -1.06; In 0.99 -2.79 0.50; O -2.51 0.14 1.66; Ga -3.23 -0.28 -0.04", "imaginary_wavenumber_cm⁻¹": 898}, "end": {"hydrogen_is": "a hydroxyl", "hydrogen": [{"nearest_O_Å": 0.979, "next_O_Å": 2.0, "between_those_O_Å": 2.93, "nearest_O's_metals": "Ga at 1.91 Å (4 O), In at 2.28 Å (6 O), In at 2.37 Å (6 O)", "Bader_charge_e": 0.6}]}, "end_over_the_start_eV": {"r²SCAN": 0.08, "HSE06": 0.09, "DD-PBE0": 0.09, "HISS": 0.11, "HSE06, relaxed": 0.1}, "barrier_eV": {"r²SCAN": 0.55, "HSE06": 0.56, "DD-PBE0": 0.58, "HISS": 0.67, "HSE06, relaxed": 0.57}, "barrier's_range_across_methods": {"eV": 0.12, "percent_of_their_mean": 21}, "zero-point_change_eV": -0.12, "rates": {"100 °C": {"prefactor_THz": 110.0, "log10_of_the_rate_per_second": {"r²SCAN": 6.6, "HSE06": 6.4, "DD-PBE0": 6.2, "HISS": 5.0, "HSE06, relaxed": 6.3}, "range_in_decades": 1.6, "H's_rate_over_D's": 4.4}, "250 °C": {"prefactor_THz": 32.0, "log10_of_the_rate_per_second": {"r²SCAN": 8.2, "HSE06": 8.1, "DD-PBE0": 7.9, "HISS": 7.0, "HSE06, relaxed": 8.0}, "range_in_decades": 1.2, "H's_rate_over_D's": 2.9}, "400 °C": {"prefactor_THz": 17.0, "log10_of_the_rate_per_second": {"r²SCAN": 9.1, "HSE06": 9.0, "DD-PBE0": 8.9, "HISS": 8.2, "HSE06, relaxed": 8.9}, "range_in_decades": 0.9, "H's_rate_over_D's": 2.3}}}, {"hop": "the proton moves to another O", "saddles_on_the_way": 3, "H_moves_Å": [2.08], "film's_change": {"furthest_move": "In by 1.02 Å", "move_over_0.5_Å": "3 In and 3 O", "bonds_broken": "4 In–O", "bonds_made": "5 In–O and 1 Ga–O"}, "saddle": {"its_unstable_mode_moves_most": "H", "hydrogen": [{"nearest_O_Å": 1.139, "next_O_Å": 1.3, "between_those_O_Å": 2.37, "nearest_O's_metals": "In at 2.12 Å (5 O), In at 2.18 Å (6 O), In at 2.25 Å (6 O)", "Bader_charge_e": 0.61}], "atoms_within_3.5_Å_of_the_moving_H_xyz": "H 0.00 0.00 0.00; O -0.41 -1.00 -0.37; O -0.04 1.07 0.74; In -2.07 0.15 0.63; Ga 0.70 2.39 -0.28; In 0.99 -2.16 0.84; O 2.53 -0.92 0.12; Ga 2.63 0.18 -1.34; O -1.29 -0.29 2.67; O 1.36 -0.25 -2.64; O -0.42 2.48 -1.80; In -1.61 -2.18 -1.66; O 2.35 1.97 -0.96; In 0.60 0.73 3.12; O -2.83 1.28 -1.02; In -0.31 0.89 -3.26; O 1.62 -1.19 2.74; O -0.79 -2.97 1.66", "imaginary_wavenumber_cm⁻¹": 702}, "end": {"hydrogen_is": "a hydroxyl", "hydrogen": [{"nearest_O_Å": 0.98, "next_O_Å": 1.81, "between_those_O_Å": 2.59, "nearest_O's_metals": "Ga at 1.87 Å (4 O), In at 2.32 Å (6 O), In at 2.64 Å (7 O)", "Bader_charge_e": 0.59}]}, "end_over_the_start_eV": {"r²SCAN": 0.43, "HSE06": 0.4, "DD-PBE0": 0.4, "HISS": 0.41, "HSE06, relaxed": 0.42}, "barrier_eV": {"r²SCAN": 0.74, "HSE06": 0.73, "DD-PBE0": 0.74, "HISS": 0.79, "HSE06, relaxed": 0.74}, "barrier's_range_across_methods": {"eV": 0.06, "percent_of_their_mean": 8}, "zero-point_change_eV": -0.11, "rates": {"100 °C": {"prefactor_THz": 89.0, "log10_of_the_rate_per_second": {"r²SCAN": 4.0, "HSE06": 4.1, "DD-PBE0": 3.9, "HISS": 3.2, "HSE06, relaxed": 3.9}, "range_in_decades": 0.9, "H's_rate_over_D's": 3.9}, "250 °C": {"prefactor_THz": 30.0, "log10_of_the_rate_per_second": {"r²SCAN": 6.4, "HSE06": 6.4, "DD-PBE0": 6.3, "HISS": 5.8, "HSE06, relaxed": 6.3}, "range_in_decades": 0.6, "H's_rate_over_D's": 2.7}, "400 °C": {"prefactor_THz": 17.0, "log10_of_the_rate_per_second": {"r²SCAN": 7.7, "HSE06": 7.8, "DD-PBE0": 7.7, "HISS": 7.3, "HSE06, relaxed": 7.7}, "range_in_decades": 0.5, "H's_rate_over_D's": 2.2}}}, {"hop": "the proton moves to another O", "saddles_on_the_way": 3, "H_moves_Å": [3.21], "film's_change": {"furthest_move": "In by 0.91 Å", "move_over_0.5_Å": "1 In", "bonds_broken": "2 In–O", "bonds_made": "3 In–O and 1 Ga–O"}, "saddle": {"its_unstable_mode_moves_most": "H", "hydrogen": [{"nearest_O_Å": 1.216, "next_O_Å": 1.28, "between_those_O_Å": 2.45, "nearest_O's_metals": "Ga at 1.92 Å (5 O), In at 2.17 Å (6 O)", "Bader_charge_e": 0.61}], "atoms_within_3.5_Å_of_the_moving_H_xyz": "H 0.00 0.00 0.00; O -0.67 -0.90 -0.47; O 0.45 1.18 0.17; In -1.26 0.82 -1.64; O 2.26 -1.23 0.02; In 2.24 0.52 1.23; O 0.82 -0.42 2.53; O -2.32 1.55 0.00; Ga -0.33 -1.90 -2.07; In -0.54 2.84 1.00; Ga -2.93 0.21 1.10; O 1.30 -0.95 -2.72; In 1.42 -2.35 1.73; Ga -1.92 -2.73 0.40; O -0.60 -2.91 1.64; Ga -0.39 0.60 3.37; O -0.05 1.80 -3.00", "imaginary_wavenumber_cm⁻¹": 1174}, "end": {"hydrogen_is": "a hydroxyl", "hydrogen": [{"nearest_O_Å": 1.024, "next_O_Å": 1.55, "between_those_O_Å": 2.57, "nearest_O's_metals": "Ga at 1.91 Å (5 O), In at 2.16 Å (5 O)", "Bader_charge_e": 0.62}]}, "end_over_the_start_eV": {"r²SCAN": -0.03, "HSE06": -0.06, "DD-PBE0": -0.06, "HISS": -0.07, "HSE06, relaxed": -0.05}, "barrier_eV": {"r²SCAN": 0.76, "HSE06": 0.77, "DD-PBE0": 0.78, "HISS": 0.84, "HSE06, relaxed": 0.79}, "barrier's_range_across_methods": {"eV": 0.08, "percent_of_their_mean": 10}, "zero-point_change_eV": -0.12, "rates": {"100 °C": {"prefactor_THz": 100.0, "log10_of_the_rate_per_second": {"r²SCAN": 3.7, "HSE06": 3.6, "DD-PBE0": 3.4, "HISS": 2.7, "HSE06, relaxed": 3.4}, "range_in_decades": 1.0, "H's_rate_over_D's": 6.5}, "250 °C": {"prefactor_THz": 21.0, "log10_of_the_rate_per_second": {"r²SCAN": 6.0, "HSE06": 5.9, "DD-PBE0": 5.8, "HISS": 5.2, "HSE06, relaxed": 5.7}, "range_in_decades": 0.7, "H's_rate_over_D's": 3.4}, "400 °C": {"prefactor_THz": 9.8, "log10_of_the_rate_per_second": {"r²SCAN": 7.3, "HSE06": 7.2, "DD-PBE0": 7.1, "HISS": 6.7, "HSE06, relaxed": 7.1}, "range_in_decades": 0.6, "H's_rate_over_D's": 2.6}}}]}, {"charge": "−1", "start": {"hydrogen_is": "H on metal", "hydrogen": [{"nearest_O_Å": 2.526, "its_metals": "In at 1.83 Å (5 O)", "Bader_charge_e": -0.47}]}, "search": "22 relaxations at neighbouring places, 13 NEBs and 20 saddles", "ionising": "It can give electrons to the conduction band, as it becomes a hydroxyl. In r²SCAN the lowest such way found has its top 1.12 eV over the start. That is only an upper bound, and has no rate, since the band lies well over its true edge at this k-point. That way is lower than any hop that was found at this charge, so in r²SCAN it would probably ionise first.", "hops": [{"hop": "H moves among the metals", "saddles_on_the_way": 1, "H_moves_Å": [2.96], "film's_change": {"furthest_move": "O by 1.18 Å", "move_over_0.5_Å": "2 O"}, "saddle": {"its_unstable_mode_moves_most": "H", "hydrogen": [{"nearest_O_Å": 2.213, "its_metals": "Ga at 1.71 Å (4 O), In at 1.84 Å (5 O), In at 2.36 Å (5 O)", "Bader_charge_e": -0.44}], "atoms_within_3.5_Å_of_the_moving_H_xyz": "H 0.00 0.00 0.00; Ga 1.46 -0.54 0.71; In 0.08 0.87 -1.61; O -2.04 -0.05 -0.86; O 2.06 0.96 -0.23; In -1.49 -1.80 0.36; O 0.61 -2.21 0.58; O -0.96 -0.88 2.21; O -0.92 2.60 -1.09; O 1.92 -0.48 2.53; O 3.02 -1.54 0.21; In -2.81 1.86 -0.41; Ga -1.74 0.58 2.96; O -0.86 0.21 -3.38", "imaginary_wavenumber_cm⁻¹": 172}, "end": {"hydrogen_is": "H on metal", "hydrogen": [{"nearest_O_Å": 2.381, "its_metals": "Ga at 1.63 Å (4 O)", "Bader_charge_e": -0.46}]}, "end_over_the_start_eV": {"r²SCAN": 0.97, "HSE06": 1.08, "DD-PBE0": 1.1, "HISS": 1.23, "HSE06, relaxed": 1.06}, "barrier_eV": {"r²SCAN": 1.21, "HSE06": 1.26, "DD-PBE0": 1.28, "HISS": 1.37, "HSE06, relaxed": 1.26}, "barrier's_range_across_methods": {"eV": 0.17, "percent_of_their_mean": 13}, "zero-point_change_eV": 0.01, "rates": {"100 °C": {"prefactor_THz": 2.2, "log10_of_the_rate_per_second": {"r²SCAN": -4.0, "HSE06": -4.7, "DD-PBE0": -4.9, "HISS": -6.2, "HSE06, relaxed": -4.6}, "range_in_decades": 2.3, "H's_rate_over_D's": 0.8}, "250 °C": {"prefactor_THz": 2.6, "log10_of_the_rate_per_second": {"r²SCAN": 0.8, "HSE06": 0.2, "DD-PBE0": 0.1, "HISS": -0.8, "HSE06, relaxed": 0.3}, "range_in_decades": 1.6, "H's_rate_over_D's": 0.9}, "400 °C": {"prefactor_THz": 2.9, "log10_of_the_rate_per_second": {"r²SCAN": 3.4, "HSE06": 3.0, "DD-PBE0": 2.9, "HISS": 2.2, "HSE06, relaxed": 3.0}, "range_in_decades": 1.3, "H's_rate_over_D's": 1.0}}}]}], "note_on_the_runs": "A run of rough relaxations has up to four, with the time of all and the steps of the longest.", "run_times": ["rough r²SCAN relaxations of a search, in our DFT code, 10 runs (181 atoms): 162 to 551 s each on 8 vCPUs (AMD EPYC).", "rough r²SCAN bands, with their saddles and descents, in our DFT code, 48 runs (181 atoms): 166 to 2,883 s each on 8 vCPUs (AMD EPYC).", "r²SCAN saddle search and single point, in our DFT code, 5 runs (181 atoms): 296 to 615 s each on 8 vCPUs (AMD EPYC).", "single points in HSE06, DD-PBE0, HISS, with the search for lower states, in our DFT code, 8 runs (181 atoms): 40 to 68 s each on one H200.", "HSE06 saddle search and single point, in our DFT code, 4 runs (181 atoms): 28 to 37 s each on one H200.", "r²SCAN relaxation and single point, in our DFT code, 4 runs (181 atoms): 273 to 439 s each on 8 vCPUs (AMD EPYC).", "HSE06 relaxation and single point, in our DFT code, 4 runs (181 atoms): 22 to 25 s each on one H200.", "the whole cell's rough r²SCAN force constants, by finite differences, in our DFT code, 6 runs (181 atoms): 179 to 260 s each on one H200."]}